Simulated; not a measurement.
{"formula": "Eu2PtSi3", "space_group": "P6/mmm", "property": "optical response and colour of a metal", "method": {"name": "r²SCAN", "program": "dft", "known_error": "In our tests on 21 metals, its reflectance near 633 nm missed the measured one by 4 percentage points in the median, but by 19 to 28 in copper, TiN and AuAl₂, and in an earlier test by 38 in VN."}, "notes": ["The spectrum is that of independent particles, without local fields or spin–orbit coupling. The free electrons' damping isn't calculated, but taken as 0.1 eV. The transitions between bands are smeared by 0.1 eV, and their lifetimes, which would smooth peaks and dips, are left out.", "A reflectance is a flat surface's at normal incidence, and the colour is that of its mirror reflection in daylight. They and ε are means over polarisations. The film is free-standing and has that mean ε, and the sunlight is AM1.5G. The sphere is far smaller than the wavelength, and a value for a range is a mean over photon energy. The dip is the lowest clear local minimum from 390 to 750 nm, and its place is only rough.", "These are the figures of the magnetic order that is given, and can change much with that order. The plasma energy and colour can be far off if the moments are false. r²SCAN misplaces the f levels of Eu, so the transitions from or to them are unreliable.", "The lowest plasmon is taken as the first energy at which ε₁ rises through zero with an ε₂ under 2, or under 5 if that zero is sharp. The strongest peak of energy loss can lie far higher. Over 8 eV ε₁ often grazes zero, so the plasmon can be many eV wide, and another zero could have counted. Its energy hasn't been tested against measurement.", "The remaining notes are on the crystal's structure and ground state.", "r²SCAN puts Eu's filled 4f levels too high, which narrows the gap of a compound of divalent Eu or closes it, and its volume can be 5% too small. It also binds trivalent Eu too weakly, by about 0.6 eV for each Eu atom beyond its usual error, in our test against measurement.", "r²SCAN can choose the wrong magnetic order in a metal."], "caution": "The crystal's structure or ground state is in some doubt; see the notes after the results.", "structure": {"cell": {"a": 8.231, "c": 4.364}, "sites": [["Eu", "1a", 0, 0, 0], ["Eu", "3f", 0.5, 0, 0], ["Pt", "2d", "1/3", "2/3", 0.5], ["Si", "6m", 0.1659, 0.3318, 0.5]], "relaxed_in": "r²SCAN", "starting_structure": "a guess, made by putting other elements into another crystal's structure, and relaxing or resizing it with learned potentials"}, "values": {"unscreened_plasma_energy_of_free_electrons_eV": 2.41, "polarisation_of_plasmon_and_onset": "none, as they are those of the mean ε", "lowest_plasmon_eV": 14.43, "interband_onset_eV": null, "reflectance_percent": {"450 nm": 41, "550 nm": 39, "633 nm": 38, "650 nm": 38}, "permittivity_at_633_nm": {"ε1": 6.0, "ε2": 11}, "dip_in_reflectance": {"wavelength_nm": 630, "reflectance_percent": 38}, "interband_ε2": {"0.5 eV": 47, "0.75 eV": 32, "1 eV": 20, "1.25 eV": 14, "1.5 eV": 13, "2 eV": 11, "3 eV": 12, "5 eV": 6.6}, "colour_CIELAB": {"L*": 69, "a*": 0, "b*": -3, "C*": 3}, "sunlight_absorbed_by_an_opaque_piece_percent": 54, "daylight_through_a_10_nm_film_percent": 34, "width_of_hyperbolic_range_eV": 0.0, "absorption_of_a_small_sphere_in_water_um2_per_um3": {"400 to 700 nm": 13, "700 to 1350 nm": 8.9}, "mean_interband_ε2_from_800_to_2500_nm": 24}, "ground_state": {"method": "r²SCAN", "program": "dft", "energy_above_hull_meV_per_atom": 0, "magnetic_order": "ferrimagnetic"}, "notes_on_the_results": {"notes": ["The mean ε₁ first rises through zero at 1.23 eV, but with an ε₂ of 15 that is too damped to count as a plasmon. The lowest zero that is sharp, or has little loss, is the plasmon at 14.43 eV.", "The mean ε₂ of the transitions between bands is already over 1 at 0.3 eV, the lowest energy that is looked at, so no onset is given. A clear window, in which it stays under 1 just above the plasmon, is looked for only where the plasmon lies under 5 eV.", "At 633 nm, by axis, ε is 5.9 + 13i across c and 6.3 + 7.5i along c. Depending on the polarisation, it reflects 41% across c and 31% along c, a contrast of 10 points.", "Between 0.5 and 5 eV, a small sphere of it in water absorbs with its most prominent peak at 1.31 eV, where its cross-section for each volume is 11 μm² per μm³ and ε is −0.63 + 6.0i for the polarisation that absorbs most. By 5 eV that cross-section has risen further, to 70. The sphere's plasmon needs ε₁ near −3.5 and a small ε₂.", "From 3.85 eV to 7.02 eV, ε₁ is negative for one polarisation and positive for another, and that is the widest of several such stretches. But to count as hyperbolic it has to be larger in size than ε₂ in both, and no such range is 0.05 eV wide. Within that stretch it comes nearest at 4.54 eV, where ε is −3.8 + 9.3i across c and 2.9 + 7.2i along c.", "The remaining notes are on the crystal's structure and ground state.", "Spin–orbit coupling takes the ground state's density of states at the Fermi level from 0.81 to 1.10 per eV per atom. So large a change may come from a sharp peak, and is then unreliable."]}, "run_times": {"this_property": ["r²SCAN single point with independent-particle optics (12 atoms, 396 k-points, 204 bands, k·p interpolation between the k-points, spin-polarised): 2.0 min on 16 vCPUs (Intel Xeon)."]}}